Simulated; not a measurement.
{"formula": "Cs2MgCdBi2", "space_group": "P-4m2", "property": "Bader charges", "method": {"name": "r²SCAN+rVV10, with Bader's analysis of the density", "program": "our DFT code", "known_error": "In our tests on over 100 crystals, our DFT code's and VASP's mean charges of an element differed by 0.01 e in the median, and by about 0.3 e at most, in perchlorates, where our DFT code's match a calculation with all the electrons."}, "notes": ["A Bader charge is not an oxidation state: in a salt it's usually smaller, and in an alloy it also counts how the atoms share the space.", "Our own script averages the atoms' charges, and gives any maximum of the density on a bond between two like atoms of a non-metal or metalloid to those atoms.", "The values leave out spin–orbit coupling.", "The remaining notes are on the crystal's structure and ground state.", "Without spin–orbit coupling, the gap in r²SCAN+rVV10 of a compound of Pb, Bi or Po can be far wider than the real one, as it is in PbTe and Bi₂Te₃.", "With spin–orbit coupling a gap in r²SCAN+rVV10 is usually too narrow, so it needn't be nearer the real one than the gap without."], "structure": {"cell": {"a": 4.995, "c": 9.039}, "sites": [["Cs", "2g", 0, 0.5, 0.352], ["Mg", "1a", 0, 0, 0], ["Cd", "1b", 0.5, 0.5, 0], ["Bi", "2g", 0, 0.5, 0.8115]], "relaxed_in": "r²SCAN+rVV10", "starting_structure": "a calculated one from the Open Quantum Materials Database"}, "values": {"mean_charges_e": {"Cs": 0.67, "Mg": 1.5, "Cd": 0.16, "Bi": -1.49}, "mean_basin_volumes_Å3": {"Cs": 41.9, "Mg": 8.8, "Cd": 26.1, "Bi": 53.3}}, "ground_state": {"method": "r²SCAN+rVV10", "program": "our DFT code", "energy_above_hull_meV_per_atom": 0, "magnetic_order": "none"}, "run_times": {"this_property": ["Our DFT code, r²SCAN+rVV10 single point with Bader charges (6 atoms, 192 k-points): 21 s on 4 vCPUs (Intel Xeon)."]}}